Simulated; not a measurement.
{"formula": "TlCu2RuCl8", "space_group": "P-1", "property": "Mössbauer parameters", "of": {"nucleus": "99Ru"}, "method": {"name": "r²SCAN+rVV10", "program": "dft", "known_error": "In our tests its isomer shifts missed 11 measured ones by 0.06 mm/s on average, of a range of 1.9."}, "notes": ["The hyperfine field rests on the calculated magnetic order, leaves out its orbital and dipolar parts, which can be as large, and isn't given as a value. In our tests on two oxides, with parallel spins, it was 0.9 and 2.9 times the measured one.", "The isomer shift is against Ru metal, from the density at the nucleus by a straight line that is fitted to the measured shifts of 11 sites. Four of those are complex ions, which we calculated in salts of our own choice. We haven't compared this nucleus's calculated couplings with measured ones.", "Spin–orbit coupling is left out, which can move the gradients at and beside Tl. In our tests it moved some heavy elements' by next to nothing, and Bi's in Bi₂Se₃ by over half.", "The gradients are those of the magnetic state, whose order, uneven filling of the orbitals or slight distortion can give a site a gradient or an asymmetry that the structure's symmetry forbids.", "The gradient at Ru depends on how its open d shell is filled, which spin–orbit coupling, left out here, can change. In our tests on four salts of Fe with nearly degenerate d orbitals, the splittings were mostly 1.6 to 3 times too large.", "The remaining notes are on the crystal's structure and ground state.", "The magnetic orders were compared without spin–orbit coupling, which is strong on Ru, and can change which is lowest.", "r²SCAN+U+rVV10 can choose the wrong magnetic order, or give one to a crystal that really has none."], "caution": "The crystal's structure or ground state is in some doubt; see the notes after the results.", "values": {"sites": {"Ru": {"isomer_shift_mm_per_s": -0.42, "quadrupole_coupling_mm_per_s": 0.94, "Vzz_1e21_V_per_m2": 12.1, "asymmetry": 0.14, "Vzz_axis": "at 33° to its shortest bond (to Cl)", "contact_hyperfine_field_T": null}}}, "structure": {"cell": {"a": 5.941, "b": 6.392, "c": 8.021, "alpha": 72.65, "beta": 80.69, "gamma": 84.79}, "sites": [["Tl", "1a", 0, 0, 0], ["Cu", "2i", 0.4754, 0.5236, 0.8091], ["Ru", "1g", 0, 0.5, 0.5], ["Cl", "2i", 0.0776, 0.5169, 0.7759], ["Cl", "2i", 0.1628, 0.8301, 0.3676], ["Cl", "2i", 0.3516, 0.3077, 0.4628], ["Cl", "2i", 0.5117, 0.7723, 0.9576]], "relaxed_in": "r²SCAN+U+rVV10 (U = 3 eV on Cu)", "starting_structure": "a calculated one from the Alexandria database"}, "ground_state": {"method": "r²SCAN+U+rVV10", "program": "dft", "energy_above_hull_meV_per_atom": 47, "magnetic_order": "antiferromagnetic", "kind_of_order_is_decided_in_this_method": false}, "notes_on_the_results": {"notes": ["The parameters are for atoms at rest. Velocities are for the γ ray of 89.4 keV. They are calculated without the U, on the structure and in the magnetic order that r²SCAN+U+rVV10 gave. The coupling is eQVzz, for the excited level's tabulated quadrupole moment Q of +231 mb (Stone, IAEA, INDC(NDS)-0833, 2021).", "At Ru the calculation gives a contact hyperfine field of size 29.1 T.", "By Löwdin's projections, Ru's d orbitals hold 6.62 electrons, and dxy + dx²−y² − (dxz + dyz)/2 − dz² is +0.44, with z along the axis of Vzz. These counts move charge from anions to cations, so they compare only between sites with like neighbours, and to about 0.03 electron. A positive imbalance makes Vzz more positive, but uneven p orbitals, which aren't counted, often outweigh it.", "The remaining notes are on the crystal's structure and ground state.", "Started from a learned potential's guess instead, DFT relaxes the crystal into another form, with space group P-1 and 24.07 Å³ per atom, which is 4 meV per atom lower.", "The electrons with a U may settle in several states, and this is the lowest that a search found in this cell.", "The crystal has moments on Ru, which has no U, and in our tests on such compounds so narrow a gap in r²SCAN+U+rVV10 was typically a seventh of HSE06's."]}, "run_times": {"this_property": ["r²SCAN+rVV10 single point, 4 runs (24 atoms, spin-polarised): from 82 s (24 k-points) to 6.3 min (168 k-points) on 16 vCPUs (Intel Xeon), summing to 16 min.", "r²SCAN+rVV10 single point with electric field gradients, 2 runs (24 atoms, spin-polarised): 4.9 min (168 k-points) and 14 min (336 k-points) on 16 vCPUs (Intel Xeon).", "Together these used 9.2 vCPU-hours."]}}